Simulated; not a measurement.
{"formula": "Cu3Ag4", "space_group": "I4mm", "property": "electric field gradients and quadrupole couplings", "method": {"name": "r²SCAN", "program": "dft", "known_error": "In our tests on 74 crystals, 83 quadrupole couplings of various elements lay typically 10% from the measured ones, and within 25% four times in five, though small ones can be far off."}, "caution": "Some of these results are doubtful; see the notes after them.", "values": {"sites": null}, "structure": {"cell": {"a": 2.84, "c": 25.681}, "sites": [["Cu", "2a", 0, 0, 0], ["Cu", "2a", 0, 0, 0.1399], ["Cu", "2a", 0, 0, 0.4446], ["Ag", "2a", 0, 0, 0.2921], ["Ag", "2a", 0, 0, 0.5701], ["Ag", "2a", 0, 0, 0.7095], ["Ag", "2a", 0, 0, 0.8745]], "relaxed_in": "r²SCAN", "starting_structure": "a calculated one from the Open Quantum Materials Database"}, "ground_state": {"method": "r²SCAN", "program": "dft", "energy_above_hull_meV_per_atom": 82, "magnetic_order": "none"}, "notes_on_the_results": {"notes": ["The gradients are for atoms at rest. Vzz is the tensor's principal value of largest size, in 10²¹ V/m², and η its asymmetry. C_Q is the size of eQVzz/h, for ⁶³Cu, which has spin 3/2 and Q = −220 mb (Stone, IAEA, INDC(NDS)-0833, 2021). A site's number counts its element's sites in the structure's order. None is given as a value, since a gradient at Cu didn't settle.", "The gradient at Cu1 didn't settle, since its Vzz of about +0.16 changes by 0.09 on a coarser mesh of k-points.", "The gradient at Cu2 didn't settle, since its Vzz of about −0.16 changes by 0.12 on a coarser mesh of k-points.", "At Cu3, Vzz = +0.24 along c and η = 0, so ⁶³Cu has C_Q = 1.29 MHz and its NQR line at 0.644 MHz. A coarser mesh of k-points changes it by 24%.", "By Löwdin's projections, Cu3's d orbitals hold 9.82 electrons, and dxy + dx²−y² − (dxz + dyz)/2 − dz² is −0.01, with z along the axis of Vzz. These counts move charge from anions to cations, so they compare only between sites with like neighbours, and to about 0.03 electron. A positive imbalance makes Vzz more positive, but uneven p orbitals, which aren't counted, often outweigh it.", "Vzz at other sites: Ag1 −0.07, Ag2 −0.01, Ag3 +0.71, Ag4 −0.34. Vzz at Ag1, Ag2 and Ag4 is unsure, since it changes much with the k-points.", "At another element's site that isn't called unsure, a coarser mesh of k-points may change the gradient by up to a quarter, or by 0.04 × 10²¹ V/m² where it is small.", "The remaining notes are on the crystal's structure and ground state.", "Another structure of this formula, one from OQMD in space group I4/mmm, lies 28 meV per atom below the crystal."]}, "run_times": {"this_property": ["r²SCAN single point with electric field gradients (7 atoms, 3,872 k-points): 23 s on 16 vCPUs (AMD EPYC).", "r²SCAN single point with electric field gradients (7 atoms, 2,048 k-points): 2.0 min on 4 vCPUs (Intel Xeon).", "r²SCAN single point (7 atoms, 900 k-points): 1.9 min on 4 vCPUs (Intel Xeon).", "Together these used 22 vCPU-minutes."]}}